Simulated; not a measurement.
{"material": "amorphous SiO₂/largely crystalline HfO₂ with an oxide layer of Dy, at 3.6×10¹⁴ cations/cm²", "family": "thinner and thicker dipole layers between amorphous silica and largely crystalline hafnia", "design": {"dopant": "Dy", "codopant": null, "share": 50, "cations": 4}, "added_cations_1e14_per_cm2": {"Dy": 3.63}, "method": "Learned potentials made this structure. NEP89 quenched the two films, and PET-MAD relaxed them, and then, with every mass set to 25 u, melted the middle of the stack at 5000 K, held it at 3200 K for 4.5 ps, cooled it to 1400 K in 9 ps and then to 100 K, and relaxed it. r²SCAN in our DFT code at 500 eV (PAW, Γ point, dipole correction) then relaxed it for up to 12 steps, towards 0.12 eV/Å. Atoms tagged 0 stayed where the potentials put them, and those tagged 2 moved as one body. The undoped stacks' and crystalline oxides' values were calculated beforehand in our DFT code, with the same PAW files. A threshold shift is the vacuum step of a blank, which is the same stack with a layer of HfO₂, less this stack's. The learned potential is poor for open 4f shells, so it melted Y in place of Dy, and only the DFT relaxation tells the two apart. There Dy is trivalent, with its 4f electrons held in the core, so their levels are left out of the gap. The blank's layer has as many cations as this one. What HSE06 adds to the blank is taken from a blank with eight. No cell was tested for whether bonds still join the silica to the hafnia.", "check_against_measurements": "At this dose the method failed its check. With La, Al and Y, mean shifts from the blank were 0.165 V off, where predicting no shift gives 0.166, though the three came out in the measured order. From the stack with no layer, which wasn't the check's zero, they were 0.05 V off. The measured values were interpolated or scaled from other doses, and the other elements and quantities are unchecked at this one. Measured with Dy alone, in other stacks: about −0.25 V from a 1 nm cap, of which an unknown share reached the interface (Van Elshocht et al., Journal of Vacuum Science and Technology B 27, 209, 2009).", "limits": "There is no silicon channel, gate metal or fixed charge, and the layer was put at the interface by hand. The potentials have no explicit long-range electrostatics. PET-MAD's energies favour large dipoles more than r²SCAN's do, so it probably exaggerates differences between layers. The slab's free faces can set its gap. The melt's height is fixed by an assumed volume for each oxide, which the added thickness mostly repeats.", "note": "This is one small glass. Its step scatters from glass to glass by 0.6 to 1.2 V, depending on the layer, so only the mean of many is a prediction. A state's shares are as our DFT code divides it among the atoms, and another division would give other shares.", "caution": "Some of these results are doubtful; see the notes after them.", "zero_of_the_shifts": "The blank only adds HfO₂ to HfO₂, which should shift nothing, yet its vacuum step lies 0.21 ± 0.05 V from that of the stack with no layer, for an unknown cause. So the zero of these shifts is unsure by about that much, and those from the blank were mostly more negative than the measured ones. This layer's mean shift is negative from the blank and positive from the stack with no layer, so the calculation doesn't show which way it moves a threshold.", "threshold_shift_of_all_cells_V": {"mean": -0.096, "standard_error": 0.072, "cells": 127, "mean_from_the_stack_with_no_layer": 0.116}, "r2SCAN": {"vacuum_step_hafnia_less_silica_eV": -2.448, "slab_gap_eV": 3.815, "highest_filled_state_shares": {"O": 0.96, "Si": 0.03, "Hf": 0.0, "Dy": 0.01}, "lowest_empty_state_shares": {"O": 0.4, "Si": 0.0, "Hf": 0.6, "Dy": 0.0}, "threshold_shift_V": 0.456, "largest_force_left_eV_per_angstrom": 0.05, "dopants": {"Dy": {"effective_coordination_number": 5.39, "oxygen_bond_angstrom": 2.27, "share_of_its_oxygens_on_Si": 0.3, "share_of_its_oxygens_on_Hf": 0.75}}, "Si_O_Si_bridges": 43, "oxygens_on_one_Si": 10, "O_O_bonds": 0}, "structure_from_the_learned_potentials": {"cell_angstrom": [10.5, 10.5, 28.0], "elements": "O O O Si O Si O Si O O O Si Si O Si O Si O O Si O O O Si Si O O O Si Si O Si O Si O Si O Si O Si O O Si O Si O O O O Si O O O O O O O O O O Si O Si O Si O O O O O Si O Hf Hf O Hf O O O O O O Hf O Hf Hf O Hf O Hf O O O O O Hf Hf Hf O O Hf O Hf O O O O Hf Hf O O O Hf O O O Hf O O Hf O O O Hf O O O O O O Hf O Hf O O O Hf O O Hf O O Hf O O Dy Dy O O O Dy Dy O O", "tags": "1110100110100011111010010000001110010101011001001011010100111100100011102221121221221211112211121112121211212121221211222122212121112122121212211111111111", "positions_angstrom": [[2.483, 5.72, 9.967], [4.699, 0.352, 9.936], [2.237, 10.288, 10.222], [3.048, 6.274, 8.563], [3.232, 7.647, 11.404], [3.704, 4.766, 6.098], [3.866, 1.414, 7.608], [3.488, 0.446, 10.973], [10.44, 9.027, 12.874], [5.513, 8.206, 5.483], [5.768, 8.055, 12.374], [8.765, 9.824, 6.416], [5.03, 0.634, 8.425], [2.208, 0.648, 5.66], [10.071, 8.51, 11.356], [7.225, 10.155, 12.157], [5.687, 7.352, 9.118], [8.482, 8.057, 11.382], [7.943, 1.507, 14.052], [8.962, 6.721, 6.607], [3.525, 8.133, 13.853], [8.94, 5.704, 7.887], [10.147, 10.12, 5.572], [2.014, 6.563, 11.278], [7.987, 1.631, 8.403], [7.657, 6.452, 5.637], [0.04, 3.918, 9.044], [5.44, 9.821, 7.534], [5.764, 9.775, 5.927], [8.961, 4.293, 8.684], [3.441, 2.028, 11.503], [6.984, 8.717, 11.447], [8.834, 1.829, 9.834], [3.611, 1.467, 6.008], [2.461, 5.691, 5.495], [4.167, 8.448, 12.428], [8.666, 0.412, 7.606], [6.745, 0.677, 13.332], [1.766, 6.825, 7.742], [0.936, 10.348, 9.23], [6.324, 6.992, 7.681], [7.974, 4.482, 9.969], [4.811, 2.856, 12.101], [6.371, 1.542, 8.476], [6.106, 6.777, 6.075], [5.834, 0.024, 14.51], [8.414, 3.063, 7.754], [5.112, 5.533, 5.672], [0.73, 1.427, 9.062], [1.471, 6.856, 6.133], [6.375, 8.614, 9.921], [10.299, 9.574, 10.125], [4.819, 0.511, 5.332], [1.893, 5.589, 12.526], [8.879, 8.308, 7.012], [5.849, 1.764, 12.563], [3.632, 4.993, 7.719], [3.628, 3.132, 5.686], [0.574, 7.285, 11.022], [0.433, 2.706, 11.441], [10.088, 8.703, 14.45], [7.193, 5.366, 12.354], [1.202, 9.896, 6.078], [1.726, 8.403, 5.598], [6.709, 4.931, 10.892], [1.096, 9.805, 7.682], [4.09, 7.516, 8.762], [7.354, 10.024, 5.599], [5.906, 6.099, 10.099], [5.531, 3.772, 11.002], [10.387, 2.491, 9.956], [10.402, 6.494, 5.865], [4.087, 9.307, 22.234], [9.344, 9.302, 22.247], [5.233, 0.554, 22.668], [0.428, 7.454, 17.339], [1.656, 4.148, 18.939], [0.307, 2.302, 20.85], [10.202, 10.059, 15.374], [5.559, 5.806, 20.85], [5.23, 4.057, 22.664], [0.734, 7.679, 15.185], [4.083, 5.803, 22.234], [8.089, 2.302, 20.664], [3.088, 9.302, 18.537], [1.424, 0.554, 21.132], [6.943, 4.065, 19.025], [0.32, 0.234, 17.17], [9.203, 4.378, 14.86], [7.98, 5.669, 18.406], [0.31, 9.304, 20.851], [8.085, 5.806, 20.663], [4.225, 7.416, 18.575], [8.827, 3.393, 17.227], [6.8, 1.769, 16.78], [1.419, 7.553, 21.128], [4.169, 3.995, 15.471], [2.951, 5.67, 18.534], [3.975, 4.246, 17.594], [2.793, 0.559, 22.607], [7.792, 2.239, 18.506], [10.486, 7.548, 22.662], [2.895, 7.678, 15.554], [5.229, 7.554, 22.665], [4.442, 6.362, 15.859], [6.782, 0.555, 19.117], [8.047, 0.554, 22.625], [5.646, 7.528, 17.138], [4.084, 2.303, 22.236], [1.798, 9.11, 16.959], [2.832, 5.8, 20.645], [9.834, 5.841, 17.736], [1.421, 4.052, 21.129], [2.838, 9.315, 20.647], [1.607, 0.323, 18.917], [5.564, 9.307, 20.855], [5.305, 0.415, 16.371], [7.071, 7.509, 18.936], [2.79, 4.055, 22.603], [9.341, 2.3, 22.246], [0.304, 5.801, 20.846], [1.95, 6.13, 16.817], [8.044, 7.554, 22.62], [6.675, 4.054, 21.146], [10.486, 4.051, 22.664], [4.184, 0.405, 18.198], [2.837, 2.302, 20.646], [9.695, 8.85, 17.902], [2.79, 7.556, 22.597], [1.601, 7.504, 19.014], [7.944, 9.497, 18.557], [7.112, 6.188, 16.703], [9.339, 5.8, 22.245], [4.132, 2.064, 16.065], [8.043, 4.053, 22.62], [8.093, 9.312, 20.664], [7.822, 2.967, 15.363], [10.491, 0.551, 22.667], [6.673, 9.306, 17.03], [6.679, 0.555, 21.149], [1.045, 2.049, 16.884], [5.564, 2.304, 20.856], [6.674, 7.555, 21.146], [2.154, 3.976, 15.065], [4.102, 3.642, 13.331], [0.395, 4.153, 16.445], [1.856, 3.558, 12.837], [9.166, 0.752, 18.206], [4.225, 8.958, 16.465], [8.725, 7.855, 14.562], [7.711, 5.972, 14.3], [2.883, 2.265, 18.208], [3.939, 10.042, 12.222], [6.271, 4.1, 15.05]]}, "structure_after_r2SCAN": {"cell_angstrom": [10.5, 10.5, 28.0], "elements": "O O O Si O Si O Si O O O Si Si O Si O Si O O Si O O O Si Si O O O Si Si O Si O Si O Si O Si O Si O O Si O Si O O O O Si O O O O O O O O O O Si O Si O Si O O O O O Si O Hf Hf O Hf O O O O O O Hf O Hf Hf O Hf O Hf O O O O O Hf Hf Hf O O Hf O Hf O O O O Hf Hf O O O Hf O O O Hf O O Hf O O O Hf O O O O O O Hf O Hf O O O Hf O O Hf O O Hf O O Dy Dy O O O Dy Dy O O", "tags": "1110100110100011111010010000001110010101011001001011010100111100100011102221121221221211112211121112121211212121221211222122212121112122121212211111111111", "positions_angstrom": [[2.52, 5.655, 9.961], [4.69, 0.296, 9.926], [2.2, 10.236, 10.205], [3.048, 6.274, 8.563], [3.114, 7.659, 11.358], [3.704, 4.766, 6.098], [3.866, 1.414, 7.608], [3.459, 0.374, 10.936], [10.41, 8.782, 12.773], [5.513, 8.206, 5.483], [5.715, 7.975, 12.222], [8.765, 9.824, 6.416], [5.03, 0.634, 8.425], [2.208, 0.648, 5.66], [10.027, 8.344, 11.235], [7.22, 10.046, 11.961], [5.67, 7.295, 9.095], [8.446, 7.893, 11.274], [8.001, 1.167, 13.912], [8.962, 6.721, 6.607], [3.594, 8.0, 13.801], [8.94, 5.704, 7.887], [10.147, 10.12, 5.572], [1.979, 6.494, 11.241], [7.987, 1.631, 8.403], [7.657, 6.452, 5.637], [0.04, 3.918, 9.044], [5.44, 9.821, 7.534], [5.764, 9.775, 5.927], [8.961, 4.293, 8.684], [3.429, 1.956, 11.459], [6.968, 8.588, 11.328], [8.814, 1.826, 9.84], [3.611, 1.467, 6.008], [2.461, 5.691, 5.495], [4.136, 8.386, 12.351], [8.666, 0.412, 7.606], [6.734, 0.463, 13.194], [1.766, 6.825, 7.742], [0.9, 10.311, 9.219], [6.324, 6.992, 7.681], [7.97, 4.47, 9.959], [4.835, 2.738, 12.016], [6.371, 1.542, 8.476], [6.106, 6.777, 6.075], [5.856, -0.3, 14.332], [8.414, 3.063, 7.754], [5.112, 5.533, 5.672], [0.695, 1.393, 9.076], [1.471, 6.856, 6.133], [6.386, 8.562, 9.815], [10.276, 9.48, 10.083], [4.819, 0.511, 5.332], [1.909, 5.568, 12.544], [8.879, 8.308, 7.012], [5.833, 1.638, 12.561], [3.632, 4.993, 7.719], [3.628, 3.132, 5.686], [0.511, 7.107, 10.892], [0.396, 2.687, 11.43], [10.083, 8.322, 14.304], [7.081, 5.202, 12.322], [1.202, 9.896, 6.078], [1.726, 8.403, 5.598], [6.655, 4.836, 10.827], [1.096, 9.805, 7.682], [4.09, 7.516, 8.762], [7.354, 10.024, 5.599], [5.852, 6.03, 10.076], [5.541, 3.615, 10.88], [10.365, 2.479, 9.941], [10.402, 6.494, 5.865], [4.02, 8.722, 22.034], [9.277, 8.717, 22.046], [5.167, -0.031, 22.468], [0.384, 6.96, 17.104], [1.588, 3.612, 18.717], [0.241, 1.717, 20.65], [10.181, 9.638, 15.264], [5.492, 5.221, 20.649], [5.163, 3.472, 22.463], [0.736, 7.263, 14.962], [4.016, 5.219, 22.033], [8.023, 1.718, 20.463], [3.07, 8.781, 18.347], [1.358, -0.031, 20.932], [6.836, 3.494, 18.847], [0.299, -0.263, 17.058], [9.236, 3.953, 14.794], [7.941, 5.061, 18.198], [0.244, 8.719, 20.651], [8.018, 5.221, 20.462], [4.174, 6.876, 18.411], [8.776, 2.984, 17.184], [6.814, 1.245, 16.598], [1.353, 6.968, 20.928], [4.195, 3.58, 15.349], [2.867, 5.174, 18.352], [3.96, 3.783, 17.461], [2.727, -0.026, 22.407], [7.732, 1.683, 18.342], [10.42, 6.964, 22.461], [2.864, 7.218, 15.33], [5.162, 6.97, 22.465], [4.399, 5.869, 15.646], [6.725, -0.022, 18.918], [7.981, -0.03, 22.425], [5.605, 7.006, 16.98], [4.017, 1.719, 22.036], [1.778, 8.603, 16.78], [2.766, 5.216, 20.444], [9.79, 5.379, 17.576], [1.354, 3.467, 20.929], [2.772, 8.73, 20.446], [1.585, -0.217, 18.755], [5.498, 8.722, 20.654], [5.286, -0.067, 16.199], [7.008, 6.941, 18.742], [2.723, 3.47, 22.402], [9.275, 1.715, 22.046], [0.238, 5.216, 20.646], [1.891, 5.62, 16.613], [7.978, 6.97, 22.419], [6.608, 3.47, 20.945], [10.42, 3.466, 22.464], [4.149, -0.103, 18.035], [2.77, 1.717, 20.445], [9.685, 8.35, 17.745], [2.724, 6.971, 22.397], [1.534, 6.955, 18.812], [7.91, 8.935, 18.36], [7.081, 5.671, 16.522], [9.272, 5.215, 22.045], [4.146, 1.609, 15.947], [7.977, 3.468, 22.419], [8.027, 8.727, 20.463], [7.845, 2.545, 15.274], [10.424, -0.034, 22.466], [6.654, 8.76, 16.825], [6.612, -0.03, 20.948], [1.023, 1.55, 16.758], [5.497, 1.72, 20.655], [6.607, 6.97, 20.946], [2.165, 3.515, 14.952], [4.145, 3.571, 13.224], [0.418, 3.656, 16.358], [1.888, 3.48, 12.738], [9.121, 0.23, 18.052], [4.2, 8.45, 16.349], [8.741, 7.454, 14.455], [7.778, 5.555, 14.245], [2.881, 1.76, 18.011], [3.892, 9.983, 12.203], [6.283, 3.619, 14.965]]}, "notes_on_the_results": {"known_limit": "Where our DFT code holds a lanthanide's 4f shell in the core, it uses pslibrary's PAW files with an added f projector. That projector was set by agreement with VASP, so a repeat in VASP isn't wholly independent. "}, "run_times": ["melt and quench of 2 cells with the learned potential PET-MAD, 64 runs (154 atoms): 2,453 to 8,651 s each on 4 vCPUs (AMD EPYC, Intel Xeon).", "r²SCAN relaxation in our DFT code, 128 runs (154 atoms): 119 to 1,497 s each on 16 vCPUs (AMD EPYC, Intel Xeon).", "HSE06 single point in our DFT code, 4 runs (154 atoms): 420 to 805 s each on 16 vCPUs (AMD EPYC, Intel Xeon)."]}